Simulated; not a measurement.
{"material": "amorphous SiO₂/largely crystalline HfO₂ with an oxide layer of 75% Pb and 25% Ta", "family": "dipole layers between amorphous silica and largely crystalline hafnia", "design": {"dopant": "Pb", "codopant": "Ta", "share": 25}, "added_cations_1e14_per_cm2": {"Pb": 5.44, "Ta": 1.81}, "method": "Learned potentials made this structure. NEP89 quenched the two films, and PET-MAD relaxed them, and then, with every mass set to 25 u, melted the middle of the stack at 5000 K, held it at 3200 K for 4.5 ps, cooled it to 1400 K in 9 ps and then to 100 K, and relaxed it. r²SCAN at 500 eV (PAW, Γ point, dipole correction) then relaxed it for up to 12 steps, towards 0.12 eV/Å. Atoms tagged 0 stayed where the potentials put them, and those tagged 2 moved as one body. The undoped stacks' and crystalline oxides' values were calculated beforehand in the DFT code, with the same PAW files. A threshold shift is the vacuum step of a blank, which is the same stack with a layer of HfO₂, less this stack's.", "check_against_measurements": "This method missed its check: for six elements, differences between mean shifts were 0.32 V off, where 0.25 was allowed and predicting no change gives 0.44. That supports a large change's direction, and not its size. The other quantities are unchecked. No measured shift was compared for Pb.", "limits": "There is no silicon channel, gate metal or fixed charge, and the layer was put at the interface by hand. The potentials have no explicit long-range electrostatics. PET-MAD's energies favour large dipoles more than r²SCAN's do, so it probably exaggerates differences between layers. The slab's free faces can set its gap. The melt's height is fixed by an assumed volume for each oxide, which the added thickness mostly repeats.", "note": "This is one small glass. Its step scatters from glass to glass by 0.6 to 1.2 V, depending on the layer, so only the mean of many is a prediction. A state's shares are as the DFT code divides it among the atoms, and another division would give other shares.", "zero_of_the_shifts": "The blank only adds HfO₂ to HfO₂, which should shift nothing, yet its vacuum step lies 0.26 ± 0.05 V from that of the stack with no layer, for an unknown cause. So the zero of these shifts is unsure by about that much, and those from the blank were mostly more negative than the measured ones.", "threshold_shift_of_all_cells_V": {"mean": -0.718, "standard_error": 0.073, "cells": 128, "mean_from_the_stack_with_no_layer": -0.453}, "r2SCAN": {"vacuum_step_hafnia_less_silica_eV": -0.199, "slab_gap_eV": 3.163, "highest_filled_state_shares": {"Si": 0.0, "O": 0.95, "Hf": 0.05, "Pb": 0.0, "Ta": 0.0}, "lowest_empty_state_shares": {"Si": 0.01, "O": 0.4, "Hf": 0.05, "Pb": 0.53, "Ta": 0.01}, "threshold_shift_V": -1.822, "largest_force_left_eV_per_angstrom": 0.12, "dopants": {"Pb": {"effective_coordination_number": 3.38, "oxygen_bond_angstrom": 2.329, "share_of_its_oxygens_on_Si": 0.38, "share_of_its_oxygens_on_Hf": 0.71}, "Ta": {"effective_coordination_number": 4.64, "oxygen_bond_angstrom": 1.91, "share_of_its_oxygens_on_Si": 0.0, "share_of_its_oxygens_on_Hf": 0.78}}, "Si_O_Si_bridges": 43, "oxygens_on_one_Si": 10, "O_O_bonds": 0}, "structure_from_the_learned_potentials": {"cell_angstrom": [10.5, 10.5, 29.0], "elements": "Si O O Si O O Si O O O O O O O O O O O Si Si O Si O O O O Si Si O O Si O O Si Si O Si O Si Si O O O O Si Si O O O O O O O Si Si O O O Si Si Si O O Si O O O Si O O O Si O Hf Hf O Hf O O O Hf O O Hf O O O O O O Hf Hf Hf O O O O Hf O Hf Hf O O Hf Hf O O Hf O Hf Hf O Hf O Hf O Hf O O O O O Hf O O Hf O O O Hf O O O O O O O O O O O Hf O Hf Pb Pb Ta Ta O O Pb O O O O O Pb Pb O O Pb O O", "tags": "1101100101110010011011110110010001000101000001111001001000110110100010101112221221122122211212112222111212211222211211112211221211212112212211121111111111111111111", "positions_angstrom": [[3.971, 10.159, 11.213], [3.372, 6.719, 9.527], [6.627, 9.704, 5.151], [1.186, 0.844, 10.989], [8.573, 6.141, 11.346], [6.718, 4.893, 7.345], [4.509, 2.993, 8.058], [5.914, 2.846, 8.827], [7.6, 8.615, 7.443], [0.166, 0.84, 12.241], [5.983, 6.265, 11.885], [6.854, 9.743, 9.959], [5.556, 5.339, 5.008], [1.045, 4.351, 5.669], [3.984, 9.796, 9.634], [8.348, 3.036, 8.008], [1.243, 9.675, 5.282], [7.149, 4.686, 9.974], [2.024, 6.494, 10.402], [0.204, 8.68, 6.058], [3.905, 8.821, 12.114], [6.832, 10.471, 11.42], [2.672, 0.554, 11.574], [0.929, 7.601, 9.964], [4.457, 6.346, 7.127], [7.894, 1.152, 11.428], [2.809, 7.962, 12.948], [7.862, 9.688, 6.228], [9.864, 2.401, 5.971], [1.597, 4.963, 10.069], [4.021, 10.445, 8.168], [7.293, 3.114, 5.56], [2.915, 6.08, 5.035], [0.78, 3.632, 9.573], [3.371, 5.82, 8.19], [4.822, 3.277, 6.479], [7.117, 3.914, 8.589], [0.775, 10.243, 9.885], [1.555, 5.878, 5.924], [7.046, 6.123, 10.726], [3.652, 4.265, 8.608], [3.831, 10.454, 5.047], [1.917, 5.953, 7.505], [3.85, 1.557, 8.257], [6.113, 4.17, 6.006], [9.375, 4.741, 11.598], [6.929, 7.214, 9.544], [7.953, 0.973, 14.383], [5.294, 0.494, 11.593], [1.891, 1.73, 5.9], [5.171, 9.845, 7.186], [0.097, 5.238, 12.528], [8.015, 0.734, 6.717], [0.844, 2.901, 6.405], [7.565, 9.835, 14.35], [9.223, 9.119, 5.55], [2.683, 10.059, 7.332], [0.941, 3.118, 8.018], [0.189, 8.865, 9.259], [7.609, 8.595, 9.086], [2.395, 0.167, 5.846], [2.359, 6.708, 11.972], [7.119, 9.551, 12.774], [8.362, 2.306, 6.538], [1.298, 2.352, 10.418], [4.749, 7.971, 5.129], [0.517, 7.113, 5.667], [4.431, 6.442, 5.513], [9.137, 8.686, 9.638], [0.293, 8.938, 7.666], [9.814, 4.005, 10.185], [5.069, 9.499, 5.587], [5.732, 5.794, 18.134], [8.538, 9.215, 19.831], [9.017, 1.851, 12.909], [3.683, 9.071, 22.173], [4.801, 7.322, 22.461], [6.166, 0.319, 23.934], [3.119, 2.808, 15.949], [3.682, 5.576, 22.173], [4.798, 0.321, 22.459], [1.089, 4.775, 15.532], [6.087, 6.428, 15.318], [7.464, 9.065, 23.562], [3.683, 2.073, 22.171], [7.456, 7.55, 19.283], [8.934, 5.568, 22.173], [6.21, 2.065, 21.975], [8.608, 0.315, 23.984], [9.132, 1.897, 18.422], [3.79, 2.104, 19.786], [2.216, 9.069, 23.566], [0.531, 5.765, 19.861], [3.359, 3.823, 23.985], [1.51, 8.53, 16.666], [4.551, 8.201, 17.111], [8.608, 3.814, 23.983], [4.798, 3.824, 22.459], [8.613, 7.317, 23.99], [7.461, 2.064, 23.56], [3.041, 7.41, 16.231], [7.427, 3.983, 19.592], [2.067, 1.202, 19.257], [2.213, 2.071, 23.561], [3.871, 5.531, 19.151], [0.917, 3.822, 23.935], [8.935, 9.065, 22.173], [6.416, 7.358, 16.919], [3.468, 7.215, 14.244], [10.052, 7.317, 22.465], [10.048, 3.816, 22.46], [0.964, 9.06, 21.982], [7.463, 5.566, 23.562], [0.191, 5.522, 17.864], [10.029, 8.772, 16.337], [3.365, 7.324, 23.992], [7.164, 2.09, 18.951], [6.595, 9.438, 15.581], [7.326, 0.233, 19.677], [7.293, 1.88, 16.872], [6.212, 9.063, 21.978], [6.171, 7.317, 23.935], [9.292, 2.05, 16.363], [9.987, 7.337, 20.359], [6.167, 3.82, 23.933], [2.213, 5.572, 23.565], [2.268, 6.6, 19.609], [0.96, 2.065, 21.977], [4.303, 0.313, 20.42], [0.265, 1.979, 19.575], [6.211, 5.567, 21.977], [10.071, 0.246, 20.366], [0.961, 5.565, 21.979], [10.401, 3.843, 20.31], [8.876, 4.05, 15.906], [3.359, 0.323, 23.984], [8.933, 2.064, 22.169], [4.647, 3.966, 20.323], [0.922, 7.316, 23.94], [0.917, 0.321, 23.935], [8.519, 6.992, 16.726], [6.727, 5.828, 19.937], [4.904, 6.843, 20.32], [10.049, 0.316, 22.46], [5.195, 5.356, 13.694], [10.022, 7.764, 12.898], [9.781, 5.63, 16.232], [2.052, 3.846, 16.954], [10.302, 0.268, 15.996], [9.348, 9.233, 18.077], [5.363, 1.06, 16.231], [0.604, 2.679, 17.341], [2.578, 3.814, 18.859], [3.121, 5.632, 17.12], [5.153, 1.966, 18.361], [1.56, 8.858, 13.414], [1.496, 0.617, 14.584], [1.533, 3.934, 13.529], [8.948, 9.023, 14.552], [10.441, 6.987, 15.062], [2.483, 9.364, 19.963], [10.428, 2.392, 14.388], [8.517, 3.686, 12.467]]}, "structure_after_r2SCAN": {"cell_angstrom": [10.5, 10.5, 29.0], "elements": "Si O O Si O O Si O O O O O O O O O O O Si Si O Si O O O O Si Si O O Si O O Si Si O Si O Si Si O O O O Si Si O O O O O O O Si Si O O O Si Si Si O O Si O O O Si O O O Si O Hf Hf O Hf O O O Hf O O Hf O O O O O O Hf Hf Hf O O O O Hf O Hf Hf O O Hf Hf O O Hf O Hf Hf O Hf O Hf O Hf O O O O O Hf O O Hf O O O Hf O O O O O O O O O O O Hf O Hf Pb Pb Ta Ta O O Pb O O O O O Pb Pb O O Pb O O", "tags": "1101100101110010011011110110010001000101000001111001001000110110100010101112221221122122211212112222111212211222211211112211221211212112212211121111111111111111111", "positions_angstrom": [[4.074, 10.147, 11.191], [3.393, 6.723, 9.518], [6.627, 9.704, 5.151], [1.292, 0.818, 10.941], [8.623, 6.082, 11.393], [6.718, 4.893, 7.345], [4.509, 2.993, 8.058], [5.911, 2.852, 8.825], [7.6, 8.615, 7.443], [0.252, 0.743, 12.151], [6.001, 6.234, 11.834], [6.851, 9.63, 10.011], [5.556, 5.339, 5.008], [1.045, 4.351, 5.669], [4.041, 9.788, 9.615], [8.348, 3.036, 8.008], [1.243, 9.675, 5.282], [7.204, 4.644, 9.984], [2.053, 6.49, 10.399], [0.204, 8.68, 6.058], [4.051, 8.773, 12.027], [6.903, 10.387, 11.459], [2.774, 0.539, 11.542], [0.953, 7.588, 9.946], [4.457, 6.346, 7.127], [8.012, 1.019, 11.421], [2.993, 7.93, 12.912], [7.862, 9.688, 6.228], [9.864, 2.401, 5.971], [1.616, 4.964, 10.055], [4.021, 10.445, 8.168], [7.293, 3.114, 5.56], [2.915, 6.08, 5.035], [0.818, 3.613, 9.579], [3.371, 5.82, 8.19], [4.822, 3.277, 6.479], [7.117, 3.914, 8.589], [0.905, 10.231, 9.812], [1.555, 5.878, 5.924], [7.116, 6.084, 10.733], [3.652, 4.265, 8.608], [3.831, 10.454, 5.047], [1.917, 5.953, 7.505], [3.85, 1.557, 8.257], [6.113, 4.17, 6.006], [9.419, 4.676, 11.624], [7.076, 7.133, 9.505], [8.147, 0.906, 14.327], [5.385, 0.484, 11.6], [1.891, 1.73, 5.9], [5.171, 9.845, 7.186], [0.179, 5.148, 12.505], [8.015, 0.734, 6.717], [0.844, 2.901, 6.405], [7.795, 9.768, 14.324], [9.223, 9.119, 5.55], [2.683, 10.059, 7.332], [0.941, 3.118, 8.018], [0.234, 8.871, 9.256], [7.657, 8.564, 9.091], [2.395, 0.167, 5.846], [2.408, 6.708, 11.961], [7.151, 9.481, 12.826], [8.362, 2.306, 6.538], [1.398, 2.34, 10.396], [4.749, 7.971, 5.129], [0.517, 7.113, 5.667], [4.431, 6.442, 5.513], [9.181, 8.744, 9.639], [0.293, 8.938, 7.666], [9.854, 3.937, 10.204], [5.069, 9.499, 5.587], [6.066, 5.802, 17.934], [8.864, 9.263, 19.628], [9.157, 1.792, 12.85], [4.065, 9.092, 21.91], [5.183, 7.344, 22.198], [6.548, 0.341, 23.671], [3.499, 2.798, 15.839], [4.064, 5.598, 21.91], [5.18, 0.343, 22.196], [1.418, 4.721, 15.323], [6.502, 6.549, 15.162], [7.846, 9.086, 23.299], [4.065, 2.095, 21.908], [7.711, 7.671, 18.924], [9.316, 5.59, 21.91], [6.592, 2.087, 21.712], [8.99, 0.337, 23.721], [9.441, 1.969, 18.265], [4.098, 2.116, 19.596], [2.598, 9.091, 23.303], [0.896, 5.779, 19.622], [3.741, 3.845, 23.722], [1.814, 8.567, 16.554], [4.834, 8.204, 17.002], [8.99, 3.835, 23.72], [5.18, 3.846, 22.196], [8.995, 7.339, 23.727], [7.843, 2.086, 23.297], [3.328, 7.427, 16.134], [7.803, 4.07, 19.385], [2.428, 1.198, 18.99], [2.595, 2.093, 23.298], [4.236, 5.549, 18.949], [1.299, 3.843, 23.672], [9.317, 9.086, 21.91], [6.773, 7.487, 16.796], [3.734, 7.185, 14.154], [10.434, 7.338, 22.202], [10.43, 3.838, 22.197], [1.346, 9.082, 21.719], [7.846, 5.588, 23.299], [0.575, 5.477, 17.635], [10.346, 8.772, 16.171], [3.747, 7.345, 23.729], [7.488, 2.163, 18.818], [6.986, 9.377, 15.667], [7.676, 0.287, 19.478], [7.586, 1.981, 16.736], [6.594, 9.085, 21.715], [6.553, 7.339, 23.672], [9.578, 2.074, 16.224], [10.279, 7.312, 20.088], [6.549, 3.842, 23.67], [2.595, 5.594, 23.302], [2.617, 6.649, 19.33], [1.342, 2.087, 21.714], [4.674, 0.331, 20.159], [0.629, 1.998, 19.341], [6.593, 5.588, 21.714], [10.426, 0.264, 20.113], [1.343, 5.587, 21.716], [10.766, 3.859, 20.066], [9.189, 4.054, 15.718], [3.741, 0.344, 23.721], [9.315, 2.086, 21.906], [4.998, 3.976, 20.086], [1.304, 7.338, 23.678], [1.3, 0.343, 23.672], [8.9, 6.991, 16.548], [7.104, 5.908, 19.682], [5.263, 6.884, 20.085], [10.431, 0.337, 22.197], [5.497, 5.329, 13.762], [10.262, 7.745, 12.786], [10.122, 5.616, 16.034], [2.379, 3.847, 16.779], [10.57, 0.27, 15.825], [9.672, 9.273, 17.88], [5.641, 1.158, 16.126], [0.942, 2.644, 17.144], [2.861, 3.854, 18.699], [3.469, 5.607, 16.908], [5.479, 2.029, 18.186], [1.787, 8.869, 13.403], [1.802, 0.615, 14.506], [1.739, 3.856, 13.326], [9.209, 8.994, 14.391], [10.807, 6.98, 14.876], [2.889, 9.351, 19.667], [10.65, 2.358, 14.217], [8.547, 3.615, 12.465]]}, "run_times": ["melt and quench of 2 cells with the learned potential PET-MAD, 64 runs (163 atoms): 2,686 to 6,185 s each on 4 vCPUs (AMD EPYC).", "r²SCAN relaxation, 128 runs (163 atoms): 104 to 767 s each on 16 vCPUs (AMD EPYC, Intel Xeon).", "HSE06 single point, 4 runs (163 atoms): 394 to 766 s each on 16 vCPUs (AMD EPYC, Intel Xeon)."]}